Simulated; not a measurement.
{"formula": "LiPaO3", "space_group": "Pnma", "property": "spin–orbit splittings at the band edges", "method": {"name": "r²SCAN with spin–orbit coupling", "program": "dft", "known_error": "In our tests on 11 semiconductors with no atom heavier than tellurium, r²SCAN's split-off energies were typically 5% under the measured ones (in Carrier and Wei, arXiv:cond-mat/0403409), while its gaps are usually too narrow, and its spin splittings have had only one test against measurement (Sakano et al., arXiv:1205.3005)."}, "notes": ["The bands, and so the gap, were made self-consistent with spin–orbit coupling, with no atom moved.", "The crystal has an inversion, which with time reversal keeps every level twofold, so no band's spins are split.", "Coordinates of k are in the reciprocal axes of the conventional cell.", "The remaining notes are on the crystal's structure and ground state.", "Few compounds of Pa have been made, so a missing competing phase is likelier than usual.", "Where empty 5f levels set the gap, that in r²SCAN can be far narrower than a hybrid functional's, and we haven't tested it against measurement.", "With spin–orbit coupling a gap in r²SCAN is usually too narrow, so it needn't be nearer the real one than the gap without."], "structure": {"cell": {"a": 5.745, "b": 7.362, "c": 5.175}, "sites": [["Li", "4a", 0, 0, 0], ["Pa", "4c", 0.0958, 0.25, 0.4734], ["O", "4c", 0.4395, 0.25, 0.6428], ["O", "8d", 0.1688, 0.5686, 0.6768]], "relaxed_in": "r²SCAN", "starting_structure": "a calculated one from the Alexandria database"}, "values": {"r²SCAN_gap_without_the_coupling_eV": 3.13, "r²SCAN_gap_with_the_coupling_eV": 2.9, "valence_top_at": "near k = (0, 0.5, 0.08)", "conduction_bottom_at": "near k = (0, 0.17, 0)", "valence_spin_splitting_meV": 0, "valence_spin_splitting_coefficient_α_eV_Å": 0, "conduction_spin_splitting_meV": 0, "conduction_spin_splitting_coefficient_α_eV_Å": 0}, "ground_state": {"method": "r²SCAN", "program": "dft", "energy_above_hull_meV_per_atom": 55, "magnetic_order": "none"}, "notes_on_the_results": {"notes": ["Without the coupling, neither edge is a threefold level that lies clear of the other bands, so no split-off energy is given.", "The remaining notes are on the crystal's structure and ground state.", "The crystal lies 55 meV per atom above another structure of this formula, one from our own calculations in space group Cmcm."]}, "run_times": {"this_property": ["r²SCAN+SOC single point with band energies (20 atoms, 54 k-points, with a search for the band edges over many further k-points): 15 s on 16 vCPUs (Intel Xeon)."]}}